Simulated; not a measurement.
{"property": "XPS core-level shifts at a defect", "host": "monoclinic HfO₂", "formula": "HfO2", "space_group": "P2_1/c", "defect": "Y on a site of Hf next to a vacancy of O", "symbol": "Y_Hf–v_O(+1)", "charge": 1, "series": ["Core-level shifts of Y in monoclinic HfO₂", "Core-level shifts of the host's atoms around a guest on a site of Hf next to a vacancy of O in monoclinic HfO₂"], "method": "Every value is calculated by DFT, and not measured, in the plane-wave PAW program VASP 6.6.1. The cell has 144 sites, on a lattice from r²SCAN in our DFT code, with one mean-value k-point, a cutoff of 410 eV and the PAW files Hf_sv_GW, O and Y_sv. The start is the lowest state of this charge in an earlier search of many sites, shapes and spins, in r²SCAN and HSE06. Its relaxation is in the meta-GGA r²SCAN, as a closed shell. That state's bonds, charges and core levels are used to choose at most three atoms, within 5.5 Å of the defect. On that structure, r²SCAN, the screened hybrid HSE06 and the GGA PBEsol give each one's binding energy as the difference of two total energies (ΔSCF), without and with a whole core hole. Its electron leaves the cell, the valence electrons relax, and the atoms and the other core electrons are held. The hole has no spin, and there is no spin–orbit coupling. Such an energy holds a constant of the PAW file, so only its shift is given, from a reference in the same supercell. Our own code aligns each cell with the perfect one by its far atoms' core levels, and takes out the potential of a charged defect's images, as Kumagai and Oba's point charges (Phys. Rev. B 89, 195205) in the crystal's calculated static permittivity. Bader charges are from critic2, with the smooth valence density summed in the whole density's basins, so they can differ from all-electron ones. The warm-ups start from neutral atoms' density, which in a charged cell draws a harmless warning from VASP's mixer (BRMIX).", "definitions": "A positive shift is to a higher binding energy. It's that between two peaks of one sample, with one Fermi level, in the limit of few defects. A defect that moves the Fermi level also moves all the peaks together, which isn't counted. A charged defect's own potential is counted, with no screening by free carriers or by a nearby defect of the other sign. The initial-state part is from the Kohn–Sham core level in the ground state, and the screening part is the rest, which is negative where the electrons screen the hole better than at the reference. The final state is the one that an SCF with a closed shell reached, and there are no satellites, widths or intensities. Few atoms lie beside a dilute defect, so a shift doesn't show that its peak could be seen. A small v is a vacancy.", "lab_check": "This method missed its lab check, whose mark was a mean miss of 25%. On 36 shifts of a host's atom with one or two known bonds changed, r²SCAN's mean miss was 0.63 eV, or 56% of the measured shifts' mean size (59% in HSE06 and 52% in PBEsol). Of the 34 that were measured at 0.3 eV or more, it gave 33 the right sign and 1 almost no shift, but it gave the smaller shift of Si–H in silicon the wrong sign. All are lines of O, C, Si, Ge or As, so no metal's line was checked, and none was measured at a lone defect in a bulk crystal. They are of the same bond at a surface, at an interface or in a film, where its strain, screening and charge differ. Our shift was too large in 13 of the 14 where our defect was charged (mostly O–H), and too small in 15 of the 22 where it was neutral. On 6 shifts between two forms of a guest, mostly in heavily doped or implanted samples, r²SCAN's mean miss was 2.55 eV (89%), with every sign right. Most of that miss is from two shifts in SiO₂ between forms of opposite charge, which it made about 2.5 times too large.", "known_error": "In our tests in r²SCAN, a cell about twice as large moved 35 shifts at 16 charged defects by a mean 0.02 eV (1.5% of their mean size) and at most 0.08, and 12 shifts at 6 neutral ones by a mean 0.04 eV (6%) and at most 0.15, at a deep defect in silicon. A cutoff of 600 eV with harder PAW files for the light elements moved 20 shifts by a mean 0.01 eV (0.7%). Like atoms' core levels in the perfect cells differ by up to 0.04 eV, and mostly by under 0.01, so a shift of under 0.1 eV means little. Searching 61 defects again, with three times the random moves, found a lower state at 7 of their 183 stable charges (4%).", "notes": ["In our tests on a few gas molecules, this PAW file for Hf, with its frozen core, made Hf 4f shifts from the HfO₂ molecule's line about 0.3 eV (19%) larger than all-electron ΔSCF's in PySCF."], "lines": [{"line": "Y 3d", "atom": "Y1", "which": "the defect's own Y", "neighbours_in_r²SCAN": "6 O at 2.15 to 2.30 Å", "Bader_charge_in_r²SCAN_e": 2.21, "against": "the line of Y_Hf(-1) in the same crystal", "shift_eV": {"r²SCAN": 0.91, "HSE06": 0.96, "PBEsol": 0.87}, "agreement_between_methods": "The three methods agree on the sign. They span 0.09 eV, or 10% of their mean size.", "parts_in_r²SCAN_eV": {"initial_state": 0.97, "screening": -0.06}, "alignment_and_images_included_in_r²SCAN_eV": 0.34, "reference_sites_in_r²SCAN": [{"neighbours": "7 O at 2.16 to 2.35 Å", "Bader_charge_e": 2.23}]}, {"line": "O 1s", "atom": "O6", "which": "the O whose bonds the defect changes most, or one of several such, which is on or near a site of its own, 2.2 Å from the nearest part of the defect", "neighbours_in_r²SCAN": "2 Hf at 1.99 to 2.09 Å and 1 Y at 2.24 Å", "Bader_charge_in_r²SCAN_e": -1.32, "against": "the line of O on the same kind of site in the perfect crystal", "shift_eV": {"r²SCAN": 0.19, "HSE06": 0.19, "PBEsol": 0.18}, "shift_from_the_mean_line_of_all_its_sites_eV": {"r²SCAN": -0.05, "HSE06": -0.07, "PBEsol": -0.06}, "agreement_between_methods": "The three methods agree on the sign. They span 0.01 eV, or 5% of their mean size.", "parts_in_r²SCAN_eV": {"initial_state": 0.22, "screening": -0.03}, "alignment_and_images_included_in_r²SCAN_eV": 0.1, "reference_sites_in_r²SCAN": [{"share": 0.5, "neighbours": "4 Hf at 2.14 to 2.25 Å", "Bader_charge_e": -1.35, "shift_from_the_mean_eV": 0.24}, {"is_this_atom's": true, "share": 0.5, "neighbours": "3 Hf at 2.04 to 2.14 Å", "Bader_charge_e": -1.29, "shift_from_the_mean_eV": -0.24}]}, {"line": "Hf 4f", "atom": "Hf8", "which": "the Hf whose bonds the defect changes most, or one of several such, which is on or near a site of its own, 2.3 Å from the nearest part of the defect", "neighbours_in_r²SCAN": "6 O at 2.02 to 2.15 Å", "Bader_charge_in_r²SCAN_e": 2.6, "against": "the line of Hf in the perfect crystal", "shift_eV": {"r²SCAN": 0.42, "HSE06": 0.45, "PBEsol": 0.41}, "agreement_between_methods": "The three methods agree on the sign. They span 0.04 eV, or 9% of their mean size.", "parts_in_r²SCAN_eV": {"initial_state": 0.4, "screening": 0.02}, "alignment_and_images_included_in_r²SCAN_eV": 0.1, "reference_sites_in_r²SCAN": [{"neighbours": "7 O at 2.04 to 2.25 Å", "Bader_charge_e": 2.65}]}], "structure_in_r²SCAN": {"shape": "One Y lies on a 7-fold site of Hf, with 6 O at 2.15 to 2.30 Å. A 3-fold site of O is empty, 2.13 Å from the Y. The empty site of O is of kind 2 of 2, which has 3 Hf at 2.04 to 2.14 Å in the perfect crystal.", "largest_force_eV_per_Å": 0.03, "triplet_above_the_closed_shell_at_this_structure_and_k_point_eV": 4.15, "nearest_and_most_shifted_atoms": {"columns": "atom, x, y and z (Å from the defect's middle), Bader charge (e), and initial-state shift (eV; Hf 4f, O 1s and Y 3d) from its own site in the perfect crystal, or for one of the defect's own atoms from its reference", "rows": ["Y1 -0.907 0.536 -0.160 +2.21 +0.97", "O2 2.852 -0.967 0.947 -1.38 +0.78", "O3 0.444 2.034 -0.896 -1.32 -0.17", "O4 -1.557 -0.999 -1.593 -1.36 -0.02", "O5 -2.447 1.709 0.919 -1.36 +0.02", "O6 -0.001 1.169 1.785 -1.32 +0.22", "O7 -2.003 1.634 -1.804 -1.36 +0.02", "Hf8 2.199 -2.219 -0.645 +2.60 +0.40", "O9 -1.949 -1.074 1.110 -1.36 +0.02", "Hf10 1.691 0.219 2.228 +2.59 +0.20", "O11 1.219 -1.187 -2.189 -1.33 +0.55", "O12 0.340 -3.015 -0.724 -1.31 +0.44", "O13 0.489 -1.381 2.700 -1.31 +0.26", "O14 2.696 1.669 0.892 -1.36 +0.22", "O15 3.679 -0.959 -1.558 -1.36 +0.21", "Hf16 -3.039 3.139 -0.546 +2.65 +0.07", "O17 2.806 -0.915 3.698 -1.36 +0.33", "Hf18 3.854 -2.505 2.501 +2.65 +0.44", "O19 2.327 1.614 3.543 -1.33 +0.46", "O20 3.165 -3.605 -1.765 -1.33 +0.66"]}, "references": {"Y_Hf(-1)": "One Y lies on a 7-fold site of Hf, with 7 O at 2.16 to 2.35 Å."}, "primitive_cell_Å": ["5.1136 0.0000 -0.0068", "0.0000 5.1816 0.0000", "-0.8647 0.0000 5.2237"], "supercell_matrix": [[-1, 2, -1], [1, 2, 1], [2, -1, -1]], "nearest_image_Å": 12.4}, "run_times": ["r²SCAN relaxation in VASP, with core levels and a triplet's single point, 2 runs (143 to 144 atoms): 665 to 783 s each on 16 vCPUs (AMD EPYC, Intel Xeon).", "r²SCAN relaxation of the perfect cell in VASP, with core levels and Bader charges (144 atoms): 341 s on 16 vCPUs (AMD EPYC).", "r²SCAN single point in VASP, and its Bader charges in critic2, 3 runs (143 to 144 atoms): 262 to 353 s each on 16 vCPUs (AMD EPYC, Intel Xeon).", "r²SCAN single points without a core hole and with each, in VASP, from a semilocal warm-up, 4 runs (143 to 144 atoms): 554 to 1,978 s each on 16 vCPUs (AMD EPYC, Intel Xeon).", "HSE06 single point without a core hole, in VASP, from a semilocal warm-up, 3 runs (143 to 144 atoms): 1,096 to 2,307 s each on 16 vCPUs (AMD EPYC, Intel Xeon).", "HSE06 single point with a core hole, in VASP, from a semilocal warm-up, 7 runs (143 to 144 atoms): 1,254 to 1,718 s each on 16 vCPUs (AMD EPYC, Intel Xeon).", "PBEsol single points without a core hole and with each, in VASP, from a semilocal warm-up, 4 runs (143 to 144 atoms): 370 to 821 s each on 16 vCPUs (AMD EPYC, Intel Xeon).", "PBEsol single point without a core hole, in VASP, from a semilocal warm-up (144 atoms): 222 s on 16 vCPUs (AMD EPYC)."]}